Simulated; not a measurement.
{"material": "Tl(0001) on LiNbO₃(11−20) (lithium niobate structure)", "family": "metal films on oxides and halides", "design": {"metal": "Tl(0001)", "substrate": "LiNbO3(11-20)"}, "interface": "Tl(0001) on LiNbO₃(11−20) (lithium niobate structure)", "metal_structure": "hcp", "model": "A clean film on a clean face, at 0 K. It is strained to a common cell with at least six of its atoms to a layer, and never to a smaller one or a multiple of that, even where the two lattices match, so it usually meets the face at many different sites. The work of adhesion is the work to part them, or twice the metal's surface energy if that is less. The contact angle follows from it by the Young–Dupré equation.", "method": "r²SCAN+rVV10 with PAW at 450 eV, in the DFT code. The learned potential PET-MAD searched for the face's reconstruction and the film's placing, and DFT relaxed the lowest that it found, with the ceramic's lower half held and the film's outer layers rigid. There is no dipole correction. Each material's crystal and surface energy, and an insulator's band edges, were calculated once beforehand, and aren't among this design's timed runs.", "check_against_measurements": {"summary": "The work of adhesion was compared with published wetting, mostly read at second hand (Harding 1970, Ogino 1973, Li 1992, Gladkikh 2015, and others). Nearly all is of liquid drops, whose works were divided by 0.78, the median ratio of the liquids' measured tensions to the calculated surface energies. On 46 pairs, changes were 0.73 J/m² off, against 0.84 for predicting none, but changes of substrate alone were no better than predicting none, and Fe, Co and Ni on silica came out about 1 J/m² too low. So the least change is supported only for a change of metal. A single contact angle, fitted to all pairs, does better, at 0.60. Pairs that reacted in the laboratory were left out, though some are allowed here, such as Ti on MgO. The angle was not scored, and the height and the barrier are unchecked. Three pairs that were found later, on Y₂O₃ and BaTiO₃, were missed by 0.4 to 0.6 J/m², and leave those figures nearly as they are. Only 16 of the listed crystals were compared, so the rest are unchecked, as are films of Sb, Bi and compounds.", "properties": {"work of adhesion": {"bar": "missed, with an error in a change of 0.73 J/m² where at most 0.45 was allowed, and 73% of signs right where 80% were needed", "least_change_taken_as_resolved": "0.8 J/m²"}}, "failed": {"a work of adhesion's change between two substrates": "an error in a change of 0.68 J/m², against a bar of 0.45 and 0.60 for predicting no change"}}, "known_limit": "The work to part is the strained film's, while the metal's surface energy is the unstrained one. The contact angle, the cap on the work of adhesion and any interface energy therefore mix the two, and may be biased where the strain changes the film's area by over 5%, as it does in this cell. The size of that bias wasn't calculated.", "warnings": ["A barrier below about 1 eV may be no barrier at all, since r²SCAN's Fermi level stops near its own conduction edge, which lies up to 0.8 eV below HSE06's.", "There is no Hubbard U, and no spin unless the metal is a magnet, so electrons that pass to the oxide's cations are poorly described."], "work_of_adhesion_J_per_m2": 0.4, "work_to_part_J_per_m2": 0.4, "work_to_part_before_sides_relax_J_per_m2": 0.42, "work_to_part_by_PET_MAD_J_per_m2": 0.3, "given_back_as_sides_relax_J_per_m2": {"film": 0.01, "ceramic": 0.02}, "contact_angle_degrees": 99, "metal_surface_energy_J_per_m2": 0.47, "ceramic_surface_energy_mean_of_both_faces_J_per_m2": 1.41, "first_layer_above_highest_ceramic_atom_angstrom": 2.5, "first_layer_to_nearest_ceramic_atom": {"Tl–O": {"least_angstrom": 2.72, "mean_angstrom": 3.05, "film_atoms": 11, "film_atoms_near_the_least": 7, "near_means_within_angstrom": 0.35}, "Tl–Li": {"least_angstrom": 3.29, "mean_angstrom": 3.73, "film_atoms": 11, "film_atoms_near_the_least": 3, "near_means_within_angstrom": 0.35}, "Tl–Nb": {"least_angstrom": 3.61, "mean_angstrom": 3.95, "film_atoms": 11, "film_atoms_near_the_least": 7, "near_means_within_angstrom": 0.35}}, "in_the_top_angstrom_of_a_cell_of_the_bare_face": "3 O, 2 Li and 2 Nb", "area_angstrom2": 122.6, "film_principal_strains": [0.0502, 0.007], "angle_as_laid_between_film_shortest_in_plane_bond_and_face_shortest_repeat_degrees": 10.8, "k_mesh": [3, 2, 1], "electron_barrier_with_HSE06_edges_eV": 0.63, "ceramic_HSE06_gap_on_its_mesh_eV": 5.07, "barrier_range_over_the_middle_atoms_eV": 0.48, "barrier_definition": "The bulk's HSE06 conduction edge, lined up on the electrostatic potential at the slab's middle atoms, less the slab's r²SCAN+rVV10 Fermi level. The range is the span of those atoms' line-ups. That span is between single sites of a thin, relaxed slab, and isn't the mean's error. In 173 test designs the innermost atoms alone moved the mean by at most about 0.25 eV.", "bulk_HSE06_and_r2SCAN_edges_seconds_on_16_CPUs": 8, "crystals": ["LiNbO₃ is indexed in R3c, with a = 5.114 Å, c = 13.845 Å, as DFT relaxed it. It started from the Crystallography Open Database's entry 2101175, which PET-MAD relaxed first."], "structure_relaxed_by_PET_MAD": {"cell_angstrom": [[-8.01, -5.455, 0.0], [6.465, -10.909, 0.0], [0.0, 0.0, 31.496]], "elements": ["O", "O", "O", "O", "O", "O", "O", "O", "O", "Li", "Li", "Li", "Li", "Li", "Li", "Nb", "Nb", "Nb", "Nb", "Nb", "Nb", "O", "O", "O", "O", "O", "O", "O", "O", "O", "O", "O", "O", "O", "O", "O", "O", "O", "O", "Li", "Li", "Li", "Li", "Li", "Li", "Nb", "Nb", "Nb", "Nb", "Nb", "Nb", "O", "O", "O", "O", "O", "O", "O", "O", "O", "O", "O", "O", "O", "O", "O", "O", "O", "O", "Li", "Li", "Li", "Li", "Li", "Li", "Nb", "Nb", "Nb", "Nb", "Nb", "Nb", "O", "O", "O", "O", "O", "O", "O", "O", "O", "O", "O", "O", "O", "O", "O", "O", "O", "O", "Li", "Li", "Li", "Li", "Li", "Li", "Nb", "Nb", "Nb", "Nb", "Nb", "Nb", "O", "O", "O", "O", "O", "O", "O", "O", "O", "Tl", "Tl", "Tl", "Tl", "Tl", "Tl", "Tl", "Tl", "Tl", "Tl", "Tl", "Tl", "Tl", "Tl", "Tl", "Tl", "Tl", "Tl", "Tl", "Tl", "Tl", "Tl", "Tl", "Tl", "Tl", "Tl", "Tl", "Tl", "Tl", "Tl", "Tl", "Tl", "Tl", "Tl", "Tl", "Tl", "Tl", "Tl", "Tl", "Tl", "Tl", "Tl", "Tl", "Tl"], "positions_angstrom": [[2.347, -4.038, 5.5], [-5.148, -4.038, 5.5], [1.832, -9.493, 5.5], [-2.151, -5.815, 5.59], [4.829, -11.269, 5.59], [-2.666, -11.269, 5.59], [0.164, -2.372, 5.725], [-0.867, -13.281, 5.725], [-0.352, -7.826, 5.725], [-0.377, -4.988, 6.167], [-1.407, -15.897, 6.167], [-0.892, -10.443, 6.167], [-4.532, -10.804, 6.216], [-4.017, -5.349, 6.216], [2.962, -10.804, 6.216], [-2.118, -7.36, 6.498], [-1.603, -1.906, 6.498], [-2.633, -12.815, 6.498], [-6.047, -8.039, 6.416], [0.933, -13.493, 6.416], [1.448, -8.039, 6.416], [-4.104, -7.449, 6.51], [2.875, -12.904, 6.51], [3.391, -7.449, 6.51], [-6.34, -5.956, 7.259], [0.64, -11.411, 7.259], [1.155, -5.956, 7.259], [-1.911, -9.328, 7.388], [-1.396, -3.874, 7.388], [-2.426, -14.783, 7.388], [-1.617, -6.659, 8.132], [-1.102, -1.205, 8.132], [-2.132, -12.114, 8.132], [1.561, -3.222, 8.112], [0.531, -14.132, 8.112], [1.046, -8.677, 8.112], [-4.396, -10.332, 8.302], [-3.88, -4.878, 8.302], [3.1, -10.332, 8.302], [-4.627, -8.245, 9.195], [2.353, -13.7, 9.195], [2.868, -8.245, 9.195], [-0.166, -2.682, 9.07], [-1.196, -13.591, 9.07], [-0.681, -8.136, 9.07], [1.601, -5.2, 8.887], [-5.894, -5.2, 8.887], [1.086, -10.655, 8.887], [-2.608, -10.237, 8.903], [-2.092, -4.782, 8.903], [4.888, -10.237, 8.903], [-0.107, -4.854, 9.646], [-1.138, -15.763, 9.646], [-0.622, -10.308, 9.646], [-2.762, -8.636, 9.888], [-2.247, -3.182, 9.888], [4.733, -8.636, 9.888], [-5.348, -6.616, 9.973], [1.632, -12.07, 9.973], [2.147, -6.616, 9.973], [-5.629, -9.364, 10.613], [-5.114, -3.908, 10.61], [1.867, -9.361, 10.613], [-2.55, -5.893, 10.662], [4.434, -11.344, 10.659], [-3.062, -11.35, 10.662], [0.168, -2.104, 10.972], [-0.86, -13.011, 10.971], [-0.346, -7.555, 10.974], [-0.355, -5.396, 11.435], [-7.859, -5.395, 11.435], [-0.873, -10.86, 11.429], [3.113, -5.529, 11.366], [-4.384, -5.529, 11.36], [2.6, -10.984, 11.355], [-2.342, -7.501, 11.578], [-1.82, -2.041, 11.581], [-2.856, -12.961, 11.576], [-6.103, -7.932, 11.672], [0.879, -13.384, 11.666], [1.392, -7.926, 11.67], [-4.124, -7.616, 12.242], [2.854, -13.065, 12.235], [3.375, -7.61, 12.242], [-6.172, -5.934, 12.432], [0.813, -11.388, 12.434], [1.326, -5.934, 12.443], [-1.821, -9.385, 12.424], [-1.307, -3.925, 12.431], [-2.339, -14.835, 12.434], [-1.716, -6.632, 13.207], [-1.203, -1.173, 13.201], [-2.216, -12.082, 13.204], [1.446, -3.206, 13.345], [0.424, -14.118, 13.346], [0.932, -8.658, 13.344], [-4.333, -10.153, 13.874], [-3.828, -4.696, 13.865], [3.158, -10.133, 13.893], [-4.219, -8.051, 14.273], [-3.736, -2.586, 14.216], [3.283, -8.034, 14.261], [-0.186, -2.373, 14.264], [-1.183, -13.269, 14.268], [-0.681, -7.82, 14.263], [1.713, -5.265, 14.119], [-5.786, -5.263, 14.103], [1.205, -10.713, 14.103], [-2.394, -10.173, 13.973], [-1.889, -4.71, 13.98], [5.104, -10.147, 14.002], [-0.078, -5.162, 14.811], [-1.102, -16.083, 14.807], [-0.578, -10.61, 14.811], [-2.396, -8.68, 15.063], [-1.915, -3.223, 15.064], [-2.901, -14.104, 15.054], [-5.22, -6.65, 15.102], [1.748, -12.104, 15.103], [2.257, -6.664, 15.102], [-0.36, -14.919, 17.867], [-1.216, -18.365, 17.883], [1.268, -20.832, 17.844], [-2.864, -12.549, 17.63], [-4.621, -19.36, 17.548], [-2.196, -21.867, 17.79], [0.158, -24.331, 17.685], [-3.894, -15.944, 17.864], [2.187, -17.303, 17.644], [-3.374, -25.28, 17.614], [-7.392, -16.997, 17.75], [-0.838, -12.678, 20.59], [-1.807, -16.155, 20.59], [0.775, -18.587, 20.569], [3.255, -21.092, 20.547], [-5.334, -17.144, 20.584], [-2.805, -19.603, 20.561], [-0.252, -22.07, 20.565], [-4.282, -13.641, 20.528], [-6.28, -20.548, 20.534], [-3.782, -23.062, 20.565], [-1.302, -25.542, 20.55], [-0.34, -14.79, 23.237], [-1.349, -18.261, 23.237], [1.142, -20.74, 23.237], [-2.832, -12.31, 23.237], [-4.85, -19.252, 23.237], [-2.358, -21.732, 23.237], [0.133, -24.211, 23.237], [-3.841, -15.781, 23.237], [2.151, -17.269, 23.237], [-3.368, -25.203, 23.237], [-7.341, -16.773, 23.237], [-0.834, -12.806, 25.996], [-1.843, -16.277, 25.996], [0.648, -18.757, 25.996], [3.139, -21.236, 25.996], [-5.344, -17.269, 25.996], [-2.852, -19.748, 25.996], [-0.361, -22.228, 25.996], [-4.335, -13.798, 25.996], [-6.353, -20.74, 25.996], [-3.862, -23.219, 25.996], [-1.37, -25.699, 25.996]]}, "structure_relaxed_by_DFT": {"cell_angstrom": [[-8.01, -5.455, 0.0], [6.465, -10.909, 0.0], [0.0, 0.0, 31.496]], "elements": ["O", "O", "O", "O", "O", "O", "O", "O", "O", "Li", "Li", "Li", "Li", "Li", "Li", "Nb", "Nb", "Nb", "Nb", "Nb", "Nb", "O", "O", "O", "O", "O", "O", "O", "O", "O", "O", "O", "O", "O", "O", "O", "O", "O", "O", "Li", "Li", "Li", "Li", "Li", "Li", "Nb", "Nb", "Nb", "Nb", "Nb", "Nb", "O", "O", "O", "O", "O", "O", "O", "O", "O", "O", "O", "O", "O", "O", "O", "O", "O", "O", "Li", "Li", "Li", "Li", "Li", "Li", "Nb", "Nb", "Nb", "Nb", "Nb", "Nb", "O", "O", "O", "O", "O", "O", "O", "O", "O", "O", "O", "O", "O", "O", "O", "O", "O", "O", "Li", "Li", "Li", "Li", "Li", "Li", "Nb", "Nb", "Nb", "Nb", "Nb", "Nb", "O", "O", "O", "O", "O", "O", "O", "O", "O", "Tl", "Tl", "Tl", "Tl", "Tl", "Tl", "Tl", "Tl", "Tl", "Tl", "Tl", "Tl", "Tl", "Tl", "Tl", "Tl", "Tl", "Tl", "Tl", "Tl", "Tl", "Tl", "Tl", "Tl", "Tl", "Tl", "Tl", "Tl", "Tl", "Tl", "Tl", "Tl", "Tl", "Tl", "Tl", "Tl", "Tl", "Tl", "Tl", "Tl", "Tl", "Tl", "Tl", "Tl"], "positions_angstrom": [[2.347, -4.038, 5.5], [-5.148, -4.038, 5.5], [1.832, -9.493, 5.5], [-2.151, -5.815, 5.59], [4.829, -11.269, 5.59], [-2.666, -11.269, 5.59], [0.164, -2.372, 5.725], [-0.867, -13.281, 5.725], [-0.352, -7.826, 5.725], [-0.377, -4.988, 6.167], [-1.407, -15.897, 6.167], [-0.892, -10.443, 6.167], [-4.532, -10.804, 6.216], [-4.017, -5.349, 6.216], [2.962, -10.804, 6.216], [-2.118, -7.36, 6.498], [-1.603, -1.906, 6.498], [-2.633, -12.815, 6.498], [-6.047, -8.039, 6.416], [0.933, -13.493, 6.416], [1.448, -8.039, 6.416], [-4.104, -7.449, 6.51], [2.875, -12.904, 6.51], [3.391, -7.449, 6.51], [-6.34, -5.956, 7.259], [0.64, -11.411, 7.259], [1.155, -5.956, 7.259], [-1.911, -9.328, 7.388], [-1.396, -3.874, 7.388], [-2.426, -14.783, 7.388], [-1.617, -6.659, 8.132], [-1.102, -1.205, 8.132], [-2.132, -12.114, 8.132], [1.561, -3.222, 8.112], [0.531, -14.132, 8.112], [1.046, -8.677, 8.112], [-4.396, -10.332, 8.302], [-3.88, -4.878, 8.302], [3.1, -10.332, 8.302], [-4.627, -8.245, 9.195], [2.353, -13.7, 9.195], [2.868, -8.245, 9.195], [-0.166, -2.682, 9.07], [-1.196, -13.591, 9.07], [-0.681, -8.136, 9.07], [1.601, -5.2, 8.887], [-5.894, -5.2, 8.887], [1.086, -10.655, 8.887], [-2.608, -10.237, 8.903], [-2.092, -4.782, 8.903], [4.888, -10.237, 8.903], [-0.107, -4.854, 9.646], [-1.138, -15.763, 9.646], [-0.622, -10.308, 9.646], [-2.762, -8.636, 9.888], [-2.247, -3.182, 9.888], [4.733, -8.636, 9.888], [-5.348, -6.616, 9.973], [1.632, -12.07, 9.973], [2.147, -6.616, 9.973], [-5.637, -9.361, 10.588], [-5.12, -3.906, 10.587], [1.858, -9.356, 10.589], [-2.544, -5.903, 10.612], [4.439, -11.357, 10.611], [-3.054, -11.361, 10.611], [0.176, -2.102, 10.944], [-0.852, -13.013, 10.939], [-0.339, -7.55, 10.94], [-0.362, -5.39, 11.47], [-7.867, -5.39, 11.469], [-0.882, -10.857, 11.46], [3.124, -5.517, 11.359], [-4.377, -5.521, 11.347], [2.606, -10.972, 11.342], [-2.333, -7.501, 11.597], [-1.816, -2.045, 11.601], [-2.848, -12.964, 11.596], [-6.114, -7.927, 11.677], [0.866, -13.38, 11.673], [1.378, -7.919, 11.676], [-4.127, -7.616, 12.225], [2.853, -13.07, 12.224], [3.372, -7.613, 12.226], [-6.157, -5.929, 12.447], [0.828, -11.382, 12.442], [1.342, -5.928, 12.454], [-1.844, -9.382, 12.386], [-1.341, -3.923, 12.399], [-2.373, -14.837, 12.4], [-1.692, -6.588, 13.134], [-1.18, -1.13, 13.136], [-2.192, -12.045, 13.129], [1.432, -3.215, 13.315], [0.402, -14.121, 13.314], [0.909, -8.658, 13.315], [-4.321, -10.154, 13.945], [-3.821, -4.69, 13.984], [3.164, -10.12, 13.986], [-4.244, -8.077, 14.272], [-3.742, -2.61, 14.243], [3.275, -8.053, 14.256], [-0.125, -2.19, 14.357], [-1.119, -13.073, 14.368], [-0.634, -7.638, 14.353], [1.746, -5.271, 14.151], [-5.763, -5.274, 14.14], [1.229, -10.722, 14.133], [-2.354, -10.111, 14.001], [-1.852, -4.646, 14.018], [5.137, -10.091, 14.036], [-0.095, -5.206, 14.791], [-1.129, -16.115, 14.8], [-0.608, -10.651, 14.793], [-2.364, -8.56, 14.955], [-1.851, -3.108, 14.97], [-2.853, -13.989, 14.961], [-5.298, -6.727, 15.055], [1.689, -12.172, 15.05], [2.223, -6.724, 15.06], [-0.341, -14.785, 17.556], [-1.336, -18.208, 17.615], [1.117, -20.63, 17.5], [-2.928, -12.347, 17.47], [-4.784, -19.271, 17.551], [-2.301, -21.756, 17.635], [0.09, -24.256, 17.486], [-3.919, -15.83, 17.53], [2.207, -17.239, 17.581], [-3.392, -25.176, 17.61], [-7.4, -16.808, 17.664], [-0.812, -12.75, 20.222], [-1.753, -16.196, 20.204], [0.749, -18.716, 20.21], [3.188, -21.207, 20.184], [-5.228, -17.217, 20.227], [-2.73, -19.696, 20.233], [-0.182, -22.186, 20.177], [-4.241, -13.785, 20.18], [-6.278, -20.643, 20.225], [-3.765, -23.137, 20.278], [-1.273, -25.616, 20.26], [-0.316, -14.812, 22.755], [-1.326, -18.283, 22.755], [1.166, -20.762, 22.755], [-2.808, -12.333, 22.755], [-4.826, -19.275, 22.755], [-2.335, -21.754, 22.755], [0.156, -24.234, 22.755], [-3.817, -15.804, 22.755], [2.175, -17.291, 22.755], [-3.344, -25.225, 22.755], [-7.317, -16.795, 22.755], [-0.81, -12.828, 25.513], [-1.82, -16.299, 25.513], [0.672, -18.779, 25.513], [3.163, -21.258, 25.513], [-5.32, -17.291, 25.513], [-2.829, -19.771, 25.513], [-0.338, -22.25, 25.513], [-4.311, -13.82, 25.513], [-6.329, -20.762, 25.513], [-3.838, -23.242, 25.513], [-1.347, -25.721, 25.513]]}, "run_times": ["search of a film's placings with PET-MAD (164 atoms): 121 s on 16 vCPUs (AMD EPYC).", "r²SCAN+rVV10 relaxation of a slab, 5 runs (44 to 164 atoms): 59 to 723 s each on 16 vCPUs (AMD EPYC, Intel Xeon).", "r²SCAN+rVV10 levels of a slab (164 atoms): 177 s on 16 vCPUs (Intel Xeon)."]}